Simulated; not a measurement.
{"formula": "C18H15F4IrNO", "space_group": "P-1", "property": "electric field gradients and quadrupole couplings", "method": {"name": "r²SCAN+rVV10", "program": "dft", "known_error": "These runs use's own PAW data, which differ from the ground state's."}, "notes": ["The gradients are for atoms at rest. Vzz is the tensor's principal value of largest size. A coupling is the size of eQVzz/h, for the isotope's tabulated quadrupole moment Q (Stone, IAEA, INDC(NDS)-0833, 2021). A site's number counts its element's sites in the structure's order.", "Spin–orbit coupling is left out, which can move the gradients at and beside Ir. In our tests it moved some heavy elements' by next to nothing, and Bi's in Bi₂Se₃ by over half.", "Our tests had no ²H, and no ¹⁴N in a molecule. Where water or a CH₃, NH₃ or NH₄ group turns, a measured coupling is an average, and can be far smaller.", "The remaining notes are on the crystal's structure and ground state.", "In a crystal of molecules, the gap in r²SCAN+rVV10 was typically 35 to 45% narrower than by G₀W₀ in our tests."], "caution": "Some of these results are doubtful; see the notes after them.", "values": {"sites": {"N": {"Vzz_1e21_V_per_m2": -8.32, "asymmetry": 0.27, "isotope": "14N", "quadrupole_coupling_size_MHz": 4.11, "highest_NQR_line_MHz": 3.36}, "H1": {"Vzz_1e21_V_per_m2": 2.69, "asymmetry": 0.04, "isotope": "2H", "quadrupole_coupling_size_MHz": 0.186, "highest_NQR_line_MHz": 0.141}, "H2": {"Vzz_1e21_V_per_m2": 2.67, "asymmetry": 0.03, "isotope": "2H", "quadrupole_coupling_size_MHz": 0.184, "highest_NQR_line_MHz": 0.14}, "H3": {"Vzz_1e21_V_per_m2": 2.65, "asymmetry": 0.03, "isotope": "2H", "quadrupole_coupling_size_MHz": 0.183, "highest_NQR_line_MHz": 0.138}, "H4": {"Vzz_1e21_V_per_m2": 2.72, "asymmetry": 0.03, "isotope": "2H", "quadrupole_coupling_size_MHz": 0.188, "highest_NQR_line_MHz": 0.142}, "H5": {"Vzz_1e21_V_per_m2": 2.67, "asymmetry": 0.03, "isotope": "2H", "quadrupole_coupling_size_MHz": 0.184, "highest_NQR_line_MHz": 0.14}, "H6": {"Vzz_1e21_V_per_m2": 2.72, "asymmetry": 0.03, "isotope": "2H", "quadrupole_coupling_size_MHz": 0.188, "highest_NQR_line_MHz": 0.142}, "H7": {"Vzz_1e21_V_per_m2": 2.66, "asymmetry": 0.03, "isotope": "2H", "quadrupole_coupling_size_MHz": 0.184, "highest_NQR_line_MHz": 0.139}, "H8": {"Vzz_1e21_V_per_m2": 2.73, "asymmetry": 0.03, "isotope": "2H", "quadrupole_coupling_size_MHz": 0.189, "highest_NQR_line_MHz": 0.143}, "H9": {"Vzz_1e21_V_per_m2": 2.72, "asymmetry": 0.03, "isotope": "2H", "quadrupole_coupling_size_MHz": 0.188, "highest_NQR_line_MHz": 0.142}, "H10": {"Vzz_1e21_V_per_m2": 2.68, "asymmetry": 0.02, "isotope": "2H", "quadrupole_coupling_size_MHz": 0.185, "highest_NQR_line_MHz": 0.14}, "H11": {"Vzz_1e21_V_per_m2": 2.72, "asymmetry": 0.03, "isotope": "2H", "quadrupole_coupling_size_MHz": 0.188, "highest_NQR_line_MHz": 0.142}, "H12": {"Vzz_1e21_V_per_m2": 2.71, "asymmetry": 0.04, "isotope": "2H", "quadrupole_coupling_size_MHz": 0.187, "highest_NQR_line_MHz": 0.142}, "H13": {"Vzz_1e21_V_per_m2": 2.74, "asymmetry": 0.04, "isotope": "2H", "quadrupole_coupling_size_MHz": 0.189, "highest_NQR_line_MHz": 0.144}, "H14": {"Vzz_1e21_V_per_m2": 2.65, "asymmetry": 0.03, "isotope": "2H", "quadrupole_coupling_size_MHz": 0.183, "highest_NQR_line_MHz": 0.139}, "H15": {"Vzz_1e21_V_per_m2": 2.64, "asymmetry": 0.03, "isotope": "2H", "quadrupole_coupling_size_MHz": 0.183, "highest_NQR_line_MHz": 0.138}, "Ir": {"Vzz_1e21_V_per_m2": 25.2, "asymmetry": 0.5, "Vzz_axis": "at 55° to its shortest bond (to C)", "isotope": "191Ir", "quadrupole_coupling_size_MHz": 498, "highest_NQR_line_MHz": 259}, "C1": {"Vzz_1e21_V_per_m2": 0.86, "asymmetry": 0.53}, "C2": {"Vzz_1e21_V_per_m2": -3.69, "asymmetry": 0.03}, "C3": {"Vzz_1e21_V_per_m2": 0.97, "asymmetry": 0.37}, "C4": {"Vzz_1e21_V_per_m2": 3.71, "asymmetry": 0.87}, "C5": {"Vzz_1e21_V_per_m2": 1.16, "asymmetry": 0.64}, "C6": {"Vzz_1e21_V_per_m2": 2.55, "asymmetry": 0.1}, "C7": {"Vzz_1e21_V_per_m2": 3.32, "asymmetry": 0.11}, "C8": {"Vzz_1e21_V_per_m2": 3.93, "asymmetry": 0.69}, "C9": {"Vzz_1e21_V_per_m2": 3.99, "asymmetry": 0.75}, "C10": {"Vzz_1e21_V_per_m2": 3.62, "asymmetry": 0.08}, "C11": {"Vzz_1e21_V_per_m2": 0.95, "asymmetry": 0.44}, "C12": {"Vzz_1e21_V_per_m2": -6.14, "asymmetry": 0.1}, "C13": {"Vzz_1e21_V_per_m2": 3.32, "asymmetry": 0.12}, "C14": {"Vzz_1e21_V_per_m2": 3.21, "asymmetry": 0.34}, "C15": {"Vzz_1e21_V_per_m2": 3.98, "asymmetry": 0.69}, "C16": {"Vzz_1e21_V_per_m2": 0.98, "asymmetry": 0.19}, "C17": {"Vzz_1e21_V_per_m2": 0.96, "asymmetry": 0.21}, "C18": {"Vzz_1e21_V_per_m2": 2.28, "asymmetry": 0.18}, "O": {"Vzz_1e21_V_per_m2": -1.73, "asymmetry": 0.24, "isotope": "17O", "quadrupole_coupling_size_MHz": 1.07, "highest_NQR_line_MHz": 0.318}, "F1": {"Vzz_1e21_V_per_m2": 28.2, "asymmetry": 0.17}, "F2": {"Vzz_1e21_V_per_m2": 27.8, "asymmetry": 0.16}, "F3": {"Vzz_1e21_V_per_m2": 28.0, "asymmetry": 0.16}, "F4": {"Vzz_1e21_V_per_m2": 27.8, "asymmetry": 0.17}}}, "structure": {"cell": {"a": 8.346, "b": 9.286, "c": 11.686, "alpha": 72.51, "beta": 76.7, "gamma": 64.46}, "sites": [["N", "2i", 0.1314, 0.281, 0.4702], ["H", "2i", -0.0071, 0.9805, 0.2521], ["H", "2i", 0.0305, 0.8064, 0.927], ["H", "2i", 0.0391, 0.9446, 0.6186], ["H", "2i", 0.0416, 0.3554, 0.0024], ["H", "2i", 0.0991, 0.6397, 0.8596], ["H", "2i", 0.1248, 0.859, 0.3711], ["H", "2i", 0.2378, 0.504, 0.0956], ["H", "2i", 0.2975, 0.4163, 0.9696], ["H", "2i", 0.3224, 0.951, 0.6917], ["H", "2i", 0.3535, 0.9614, 0.4962], ["H", "2i", 0.3874, 0.7968, 0.4352], ["H", "2i", 0.342, 0.7906, 0.8219], ["H", "2i", 0.4642, 0.3953, 0.0505], ["H", "2i", 0.4363, 0.1388, 0.5803], ["H", "2i", 0.4682, 0.7484, 0.6832], ["Ir", "2i", 0.4227, 0.9763, 0.1227], ["C", "2i", 0.0133, 0.2798, 0.0894], ["C", "2i", 0.031, 0.3827, 0.4058], ["C", "2i", 0.0618, 0.9839, 0.3193], ["C", "2i", 0.0665, 0.3515, 0.7394], ["C", "2i", 0.0937, 0.4925, 0.6707], ["C", "2i", 0.1719, 0.1954, 0.1574], ["C", "2i", 0.1934, 0.0607, 0.2625], ["C", "2i", 0.195, 0.2262, 0.8087], ["C", "2i", 0.2546, 0.5002, 0.6778], ["C", "2i", 0.3162, 0.2465, 0.1426], ["C", "2i", 0.3307, 0.3977, 0.0592], ["C", "2i", 0.3365, 0.865, 0.0643], ["C", "2i", 0.3546, 0.025, 0.3077], ["C", "2i", 0.3594, 0.2282, 0.8151], ["C", "2i", 0.3801, 0.3734, 0.7479], ["C", "2i", 0.4198, 0.9034, 0.4201], ["C", "2i", 0.4161, 0.8368, 0.7404], ["C", "2i", 0.4328, 0.1392, 0.232], ["O", "2i", 0.2672, 0.798, 0.0372], ["F", "2i", 0.0853, 0.6615, 0.2634], ["F", "2i", 0.1543, 0.0965, 0.8708], ["F", "2i", 0.2873, 0.6327, 0.6136], ["F", "2i", 0.4683, 0.6064, 0.2553]], "relaxed_in": "r²SCAN+rVV10", "starting_structure": "a measured one from the Crystallography Open Database"}, "ground_state": {"method": "r²SCAN+rVV10", "program": "dft", "energy_above_hull_meV_per_atom": 295, "magnetic_order": "none"}, "notes_on_the_results": {"notes": ["By Löwdin's projections in the DFT code, Ir's d orbitals hold 7.62 electrons, and dxy + dx²−y² − (dxz + dyz)/2 − dz² is +0.37, with z along the axis of Vzz. These counts move charge from anions to cations, so they compare only between sites with like neighbours, and to about 0.03 electron. A positive imbalance makes Vzz more positive, but uneven p orbitals, which aren't counted, often outweigh it.", "The gradient at Ir is less sure than the known error says.", "Where the asymmetry is near 1, Vzz's sign and axis say little."]}, "run_times": {"this_property": ["r²SCAN+rVV10 single point with electric field gradients (80 atoms, 60 k-points): 4.0 min on 4 vCPUs (Intel Xeon).", "r²SCAN+rVV10 single point (80 atoms, 60 k-points): 62 s on 16 vCPUs (Intel Xeon).", "Together these used 32 vCPU-minutes."]}}